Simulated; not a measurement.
{"subject": "Diffusion of Cu as an interstitial, at charge +1, along the Σ5 (310)[001] symmetric tilt boundary of Si (diamond)", "series": ["Interstitials diffusing along the Σ5 (310)[001] symmetric tilt boundary of Si (diamond), in which the moving element or its charge changes", "Diffusion of Cu as an interstitial, at charge +1, along grain boundaries of Si (diamond), in which the boundary changes"], "method": "Plane-wave PAW r²SCAN, at a cutoff of 450 eV, with no spin–orbit coupling, zero-point energy, tunnelling or entropy. The periodic cell has 144 sites and one defect, 10.2 Å from its images. Its size is fixed, as are the atoms at its second boundary, 15.6 Å away. The perfect crystal's cell has 216 sites, and meshes that are about as dense. A learned potential proposed the defect's forms and the hops between them, some of several atoms at once, within about 4.5 Å of the boundary. An optimiser of ours then relaxed on r²SCAN's forces the forms that might be lowest, and the forms and saddles of the lowest routes, aiming at 0.03 eV/Å, on 6 k-points and with a Gaussian smearing of 0.01 eV. Those runs had no spin. Hops in which atoms pass from site to site in a ring round the cell were left out. Each relaxed hop was traced from end to end, in steps that move no atom by more than about 0.7 Å, so a short one may have no points but its ends and its top. No frequencies were calculated. Each energy is a single point on 6 k-points, with a search for lower electronic states, extrapolated from a smearing of 0.01 eV. In the hybrids that search is the program's lighter one. The other methods are such single points on r²SCAN's deciding structures, on 6 k-points, scaled to their own volume of Si: HSE06 (360 eV, lengths × 0.999), DD-PBE0 (360 eV, lengths × 1.0024) and PBEsol (360 eV, lengths × 0.9978). Lengths, charges and moments are r²SCAN's. DD-PBE0 is a dielectric-dependent hybrid, whose share of exact exchange, 0.085, is one over r²SCAN's electronic permittivity of the host. The cell's charge is fixed, on a uniform background, with no correction for its images. Levels are means over the k-points, counted from the perfect crystal's valence edge. One with little share near the defect is the host's. The cell's charge bends the bands, and so shifts them by tenths of an eV or more. A route is a chain of hops that carries Cu on without end, at least partly along the named direction, and its migration barrier is its highest point over that defect's lowest form. Each migration barrier counts from the lowest state in its own cell, so where the boundary binds the mover it can have a higher one than the crystal and still carry more.", "known_errors": "In random cases with a gap, a second search, twice as hard and on another potential, changed the easiest direction's value by 0.14 eV on average (10% of the mean value), and by over 0.1 eV in 2 of 12, and the other direction's by 0.05 eV on average (3% of the mean value), and by over 0.1 eV in 1 of 10. In tests, mostly of metals' grain boundaries, a new search in a cell of about twice the area changed the easiest direction's value by 0.15 eV on average (8% of the mean value), and by over 0.1 eV in 7 of 12, and the other direction's by 0.13 eV on average (6% of the mean value), and by over 0.1 eV in 3 of 11. One ordered boundary or interface at 0 K isn't a real one, which is more disordered and has many routes.", "lab_check": "Too few measurements could be compared to pass or fail our migration barriers in semiconductors. The mean error of r²SCAN was 1.39 eV for 5 activation energies of guests in polycrystalline Si, two of them of one guest (51% of their size, with 4 of ours too low). A dopant's measured one includes the cost of forming the defect that carries it, which a migration barrier doesn't. Counted instead from the dopant on its site, as we did only afterwards, As's two values are 30 and 33% too low.", "clean_boundary": {"method": "r²SCAN", "crystal": "diamond", "sigma": 5, "disorientation_deg": 36.87, "energy_J_m2": 0.403, "excess_volume_A": 0.14, "work_of_separation_J_m2": 2.89, "roomiest_hole_radius_A": 2.53, "roomiest_hole_radius_in_the_bulk_A": 2.36, "repeat_in_coincidence_cells": 1, "found_by": "A search of 964 trials on interatomic potentials, ranked by the learned PET-MAD, varied the grains' slide, the boundary's number of atoms and its repeat, at the crystal's composition. r²SCAN relaxed the lowest candidates, and this is the lowest of those that ended soundly, or the simplest that ties with it."}, "gap_of_the_perfect_crystal_eV": {"r²SCAN": 0.77, "HSE06": 1.14, "DD-PBE0": 0.99, "PBEsol": 0.47}, "in_the_perfect_crystal": [{"defect": "Cu as an interstitial", "searched": {"PET-MAD": {"starts": 59, "forms": 4, "paths": 26}, "r²SCAN": {"forms": 2, "paths": 1}}, "forms": [{"form": "A", "Cu": {"neighbours_A": {"Si": [2.43, 2.43, 2.43, 2.43, 2.74, 2.74, 2.74, 2.74, 2.74, 2.74]}, "next_atom_beyond_those_A": 4.52, "Voronoi_volume_A3": 15.2, "Bader_charge_e": 0.21}, "levels": {"r²SCAN": {"highest_filled": {"eV": -0.16, "share_near_the_defect": 0.04}, "lowest_empty": {"eV": 0.75, "share_near_the_defect": 0.26}}, "HSE06": {"highest_filled": {"eV": -0.16, "share_near_the_defect": 0.04}, "lowest_empty": {"eV": 1.17, "share_near_the_defect": 0.23}}}, "over_the_lowest_form_eV": {"r²SCAN": 0.0}}], "main_hops": [{"hop": 1, "between_forms": ["A", "A"], "atoms_that_move_A": [["Cu", 2.36]], "Cu_at_the_top": {"neighbours_A": {"Si": [2.35, 2.35, 2.35, 2.36, 2.36, 2.36]}, "next_atom_beyond_those_A": 3.51, "Voronoi_volume_A3": 15.9, "Bader_charge_e": -0.02}, "levels": {"r²SCAN": {"highest_filled": {"eV": -0.15, "share_near_the_defect": 0.07}, "lowest_empty": {"eV": 0.88, "share_near_the_defect": 0.19}}, "HSE06": {"highest_filled": {"eV": -0.15, "share_near_the_defect": 0.07}, "lowest_empty": {"eV": 1.25, "share_near_the_defect": 0.18}}}, "top_over_its_two_ends_eV": {"r²SCAN": [0.07, 0.07]}, "top_over_the_lowest_form_eV": {"r²SCAN": 0.07}}], "lowest_route_in_any_direction": {"hops_in_a_repeat": 2, "repeat_A": 3.85, "highest_hop": 1, "migration_barrier_eV": {"r²SCAN": 0.07, "HSE06": 0.15, "DD-PBE0": 0.12, "PBEsol": 0.13}}}], "at_the_boundary": [{"defect": "Cu as an interstitial", "searched": {"PET-MAD": {"starts": 130, "forms": 18, "paths": 246}, "r²SCAN": {"forms": 12, "paths": 5, "further_tops_looked_at": 7}}, "forms": [{"form": "A", "Cu": {"height_A": 1.03, "neighbours_A": {"Si": [2.43, 2.45, 2.46, 2.48, 2.55, 2.71, 2.81, 2.87, 2.95]}, "next_atom_beyond_those_A": 3.65, "Voronoi_volume_A3": 16.9, "Bader_charge_e": 0.16}, "levels": {"r²SCAN": {"highest_filled": {"eV": -0.4, "share_near_the_defect": 0.01}, "lowest_empty": {"eV": 0.7, "share_near_the_defect": 0.33}}, "HSE06": {"highest_filled": {"eV": -0.39, "share_near_the_defect": 0.01}, "lowest_empty": {"eV": 1.09, "share_near_the_defect": 0.32}}}, "over_the_lowest_form_eV": {"r²SCAN": 0.0}}, {"form": "B", "Cu": {"height_A": 1.15, "neighbours_A": {"Si": [2.34, 2.35, 2.36, 2.37, 2.4, 2.48]}, "next_atom_beyond_those_A": 3.43, "Voronoi_volume_A3": 17.6, "Bader_charge_e": -0.02}, "levels": {"r²SCAN": {"highest_filled": {"eV": -0.4, "share_near_the_defect": 0.01}, "lowest_empty": {"eV": 0.83, "share_near_the_defect": 0.21}}, "HSE06": {"highest_filled": {"eV": -0.4, "share_near_the_defect": 0.01}, "lowest_empty": {"eV": 1.2, "share_near_the_defect": 0.2}}}, "over_the_lowest_form_eV": {"r²SCAN": 0.03}}, {"form": "C", "Cu": {"height_A": 2.82, "neighbours_A": {"Si": [2.33, 2.35, 2.36, 2.4, 2.44, 2.57]}, "next_atom_beyond_those_A": 3.38, "Voronoi_volume_A3": 17.1, "Bader_charge_e": 0.01}, "levels": {"r²SCAN": {"highest_filled": {"eV": -0.37, "share_near_the_defect": 0.0}, "lowest_empty": {"eV": 0.81, "share_near_the_defect": 0.24}}}, "over_the_lowest_form_eV": {"r²SCAN": 0.06}}, {"form": "D", "Cu": {"height_A": 1.46, "neighbours_A": {"Si": [2.33, 2.38, 2.48, 2.57, 2.66, 2.71]}, "next_atom_beyond_those_A": 3.13, "Voronoi_volume_A3": 18.2, "Bader_charge_e": 0.13}, "levels": {"r²SCAN": {"highest_filled": {"eV": -0.41, "share_near_the_defect": 0.01}, "lowest_empty": {"eV": 0.7, "share_near_the_defect": 0.32}}}, "over_the_lowest_form_eV": {"r²SCAN": 0.1}}, {"form": "E", "Cu": {"height_A": 0.45, "neighbours_A": {"Si": [2.4, 2.41, 2.54, 2.54, 2.63, 2.64, 2.76, 2.85]}, "next_atom_beyond_those_A": 3.15, "Voronoi_volume_A3": 17.3, "Bader_charge_e": 0.17}, "levels": {"r²SCAN": {"highest_filled": {"eV": -0.41, "share_near_the_defect": 0.02}, "lowest_empty": {"eV": 0.6, "share_near_the_defect": 0.38}}}, "over_the_lowest_form_eV": {"r²SCAN": 0.18}}], "main_hops": [{"hop": 1, "between_forms": ["B", "A"], "atoms_that_move_A": [["Cu", 1.36]], "Cu_at_the_top": {"height_A": 1.02, "neighbours_A": {"Si": [2.37, 2.38, 2.38, 2.49, 2.53, 2.63, 2.85]}, "next_atom_beyond_those_A": 3.08, "Voronoi_volume_A3": 17.0, "Bader_charge_e": 0.11}, "levels": {"r²SCAN": {"highest_filled": {"eV": -0.4, "share_near_the_defect": 0.01}, "lowest_empty": {"eV": 0.74, "share_near_the_defect": 0.33}}}, "top_over_its_two_ends_eV": {"r²SCAN": [0.03, 0.06]}, "top_over_the_lowest_form_eV": {"r²SCAN": 0.06}}, {"hop": 2, "between_forms": ["D", "B"], "atoms_that_move_A": [["Cu", 2.67]], "Cu_at_the_top": {"height_A": 1.72, "neighbours_A": {"Si": [2.42, 2.42, 2.45, 2.48, 2.69, 2.9]}, "next_atom_beyond_those_A": 3.04, "Voronoi_volume_A3": 18.0, "Bader_charge_e": 0.19}, "levels": {"r²SCAN": {"highest_filled": {"eV": -0.38, "share_near_the_defect": 0.02}, "lowest_empty": {"eV": 0.66, "share_near_the_defect": 0.43}}}, "top_over_its_two_ends_eV": {"r²SCAN": [0.14, 0.21]}, "top_over_the_lowest_form_eV": {"r²SCAN": 0.24}}, {"hop": 3, "between_forms": ["A", "E"], "atoms_that_move_A": [["Cu", 2.5]], "Cu_at_the_top": {"height_A": 0.19, "neighbours_A": {"Si": [2.33, 2.41, 2.44, 2.63, 2.77, 2.77, 2.78]}, "next_atom_beyond_those_A": 3.27, "Voronoi_volume_A3": 17.7, "Bader_charge_e": 0.17}, "levels": {"r²SCAN": {"highest_filled": {"eV": -0.41, "share_near_the_defect": 0.03}, "lowest_empty": {"eV": 0.65, "share_near_the_defect": 0.41}}, "HSE06": {"highest_filled": {"eV": -0.4, "share_near_the_defect": 0.03}, "lowest_empty": {"eV": 1.04, "share_near_the_defect": 0.41}}}, "top_over_its_two_ends_eV": {"r²SCAN": [0.25, 0.07]}, "top_over_the_lowest_form_eV": {"r²SCAN": 0.25}}, {"hop": 4, "between_forms": ["D", "E"], "atoms_that_move_A": [["Cu", 2.15]], "Cu_at_the_top": {"height_A": 0.98, "neighbours_A": {"Si": [2.32, 2.36, 2.36]}, "next_atom_beyond_those_A": 2.61, "Voronoi_volume_A3": 18.4, "Bader_charge_e": 0.12}, "levels": {"r²SCAN": {"highest_filled": {"eV": -0.41, "share_near_the_defect": 0.02}, "lowest_empty": {"eV": 0.66, "share_near_the_defect": 0.43}}, "HSE06": {"highest_filled": {"eV": -0.41, "share_near_the_defect": 0.02}, "lowest_empty": {"eV": 1.05, "share_near_the_defect": 0.43}}}, "top_over_its_two_ends_eV": {"r²SCAN": [0.19, 0.11]}, "top_over_the_lowest_form_eV": {"r²SCAN": 0.29}}, {"hop": 5, "between_forms": ["A", "D"], "atoms_that_move_A": [["Cu", 3.4]], "Cu_at_the_top": {"height_A": 0.14, "neighbours_A": {"Si": [2.34, 2.41, 2.53, 2.55, 2.73, 2.79, 2.88]}, "next_atom_beyond_those_A": 3.04, "Voronoi_volume_A3": 17.6, "Bader_charge_e": 0.18}, "levels": {"r²SCAN": {"highest_filled": {"eV": -0.41, "share_near_the_defect": 0.03}, "lowest_empty": {"eV": 0.59, "share_near_the_defect": 0.44}}, "HSE06": {"highest_filled": {"eV": -0.41, "share_near_the_defect": 0.03}, "lowest_empty": {"eV": 0.98, "share_near_the_defect": 0.44}}}, "top_over_its_two_ends_eV": {"r²SCAN": [0.3, 0.2]}, "top_over_the_lowest_form_eV": {"r²SCAN": 0.3}}], "lowest_route_along_[001]": {"hops_in_a_repeat": 3, "repeat_A": {"[001]": 5.44, "[1-30]": 0.0}, "highest_hop": 5, "migration_barrier_eV": {"r²SCAN": 0.3, "HSE06": 0.25, "DD-PBE0": 0.27, "PBEsol": 0.31}}, "lowest_route_along_[1-30]": {"hops_in_a_repeat": 8, "repeat_A": {"[001]": 0.0, "[1-30]": 8.61}, "highest_hop": 4, "migration_barrier_eV": {"r²SCAN": 0.29, "HSE06": 0.25, "DD-PBE0": 0.27, "PBEsol": 0.31}}}], "result": {"in the perfect crystal": {"migration_barrier_eV": {"r²SCAN": 0.07, "HSE06": 0.15, "DD-PBE0": 0.12, "PBEsol": 0.13}}, "along [001]": {"migration_barrier_eV": {"r²SCAN": 0.3, "HSE06": 0.25, "DD-PBE0": 0.27, "PBEsol": 0.31}}, "along [1-30]": {"migration_barrier_eV": {"r²SCAN": 0.29, "HSE06": 0.25, "DD-PBE0": 0.27, "PBEsol": 0.31}}, "easiest_direction_less_the_perfect_crystal_eV": {"r²SCAN": 0.22, "HSE06": 0.1, "DD-PBE0": 0.15, "PBEsol": 0.18}, "agreement": "The methods agree on the sign. In r²SCAN, HSE06, DD-PBE0 and PBEsol the migration barrier is higher along the boundary. They span 0.12 eV, or 55% of the largest. A charged cell gives no segregation energy, so this doesn't say whether the boundary carries more or less than the crystal. A barrier can be higher only because the defect is bound.", "log10_rates": {"about": "The common logarithm of (kT/h) exp(−E/kT), per second, with that migration barrier as E. The prefactor is assumed, and entropies and correlation are left out, so it may be off by a few powers of ten. It's for a defect that is already there.", "at_400_C": {"easiest direction": {"r²SCAN": 11.0, "HSE06": 11.3, "DD-PBE0": 11.1, "PBEsol": 10.8, "spread": 0.5}, "perfect crystal": {"r²SCAN": 12.6, "HSE06": 12.0, "DD-PBE0": 12.2, "PBEsol": 12.2, "spread": 0.6}}, "at_1000_C": {"easiest direction": {"r²SCAN": 12.3, "HSE06": 12.4, "DD-PBE0": 12.4, "PBEsol": 12.2, "spread": 0.2}, "perfect crystal": {"r²SCAN": 13.1, "HSE06": 12.8, "DD-PBE0": 12.9, "PBEsol": 12.9, "spread": 0.3}}}}, "structures": {"of": "Cu as an interstitial, at the boundary, relaxed in r²SCAN", "cell_A": [[5.4442, 8.6081, 0.0], [-5.4442, 8.6081, 0.0], [0.0, 0.0, 31.271]], "boundary_at_z_A": 15.64, "symbols": "Si Si Si Si Si Si Si Si Si Si Si Si Si Si Si Si Si Si Si Si Si Si Si Si Si Si Si Si Si Si Si Si Si Si Si Si Si Si Si Si Si Si Si Si Si Si Si Si Si Si Si Si Si Si Si Si Si Si Si Si Si Si Si Si Si Si Si Si Si Si Si Si Si Si Si Si Si Si Si Si Si Si Si Si Si Si Si Si Si Si Si Si Si Si Si Si Si Si Si Si Si Si Si Si Si Si Si Si Si Si Si Si Si Si Si Si Si Si Si Si Si Si Si Si Si Si Si Si Si Si Si Si Si Si Si Si Si Si Si Si Si Si Si Si Cu", "lowest_form_A": [[4.72, 3.43, 0.38], [2.91, 1.88, 0.91], [3.71, 5.47, 0.99], [5.14, 7.25, 1.69], [1.07, 3.03, 1.89], [4.37, 7.33, 29.38], [0.31, 2.94, 29.58], [1.74, 1.17, 30.28], [2.53, 6.18, 30.36], [0.73, 7.73, 30.89], [4.72, 12.04, 0.38], [2.91, 10.48, 0.91], [3.71, 14.08, 0.99], [5.14, 15.86, 1.69], [1.07, 11.63, 1.89], [4.37, 15.94, 29.38], [0.31, 11.55, 29.58], [1.74, 9.77, 30.28], [2.53, 14.79, 30.36], [0.73, 16.34, 30.89], [3.83, 0.43, 2.56], [2.35, 4.78, 2.74], [1.03, 6.53, 3.51], [5.19, 2.08, 3.57], [2.44, 8.22, 4.32], [3.79, 3.85, 4.36], [5.13, 5.61, 5.21], [1.1, 1.29, 5.28], [3.78, 7.33, 6.07], [2.44, 3.03, 6.11], [1.07, 4.76, 6.92], [5.16, 0.42, 6.96], [2.42, 6.46, 7.8], [3.82, 2.16, 7.81], [5.16, 3.91, 8.65], [1.07, 8.17, 8.69], [2.45, 1.3, 9.52], [3.78, 5.6, 9.54], [1.11, 3.04, 10.33], [5.14, 7.32, 10.41], [3.8, 0.47, 11.26], [2.44, 4.71, 11.3], [5.21, 2.24, 12.06], [1.04, 6.42, 12.1], [2.36, 8.16, 12.88], [3.83, 3.89, 13.06], [1.08, 1.28, 13.72], [5.14, 5.67, 13.92], [3.7, 7.43, 14.63], [2.92, 2.43, 14.7], [4.72, 0.89, 15.25], [0.72, 5.2, 15.97], [2.55, 6.73, 16.56], [1.76, 3.12, 16.6], [0.34, 1.29, 17.34], [4.37, 5.56, 17.52], [1.6, 8.17, 18.19], [3.08, 3.82, 18.39], [4.41, 2.08, 19.15], [0.26, 6.5, 19.22], [3.02, 0.39, 19.98], [1.65, 4.75, 20.01], [0.31, 3.0, 20.86], [4.33, 7.32, 20.94], [1.67, 1.28, 21.72], [2.99, 5.58, 21.76], [4.37, 3.85, 22.58], [0.29, 8.19, 22.62], [3.02, 2.15, 23.46], [1.63, 6.45, 23.46], [0.28, 4.7, 24.31], [4.38, 0.44, 24.34], [3.0, 7.32, 25.16], [1.67, 3.01, 25.21], [4.34, 5.58, 25.99], [0.31, 1.3, 26.06], [1.65, 8.15, 26.91], [3.0, 3.91, 26.96], [0.26, 6.38, 27.7], [4.42, 2.22, 27.76], [3.1, 0.47, 28.53], [1.62, 4.73, 28.72], [3.83, 9.04, 2.56], [2.35, 13.38, 2.74], [1.03, 15.13, 3.51], [5.19, 10.69, 3.57], [2.44, 16.83, 4.31], [3.79, 12.46, 4.36], [5.13, 14.22, 5.21], [1.1, 9.9, 5.28], [3.78, 15.94, 6.07], [2.45, 11.64, 6.11], [1.07, 13.37, 6.92], [5.16, 9.02, 6.97], [2.42, 15.07, 7.81], [3.82, 10.77, 7.81], [5.16, 12.51, 8.65], [1.07, 16.78, 8.7], [2.45, 9.9, 9.51], [3.78, 14.21, 9.55], [1.1, 11.64, 10.33], [5.14, 15.93, 10.4], [3.8, 9.08, 11.25], [2.44, 13.31, 11.29], [5.2, 10.84, 12.05], [1.03, 15.0, 12.11], [2.36, 16.75, 12.87], [3.84, 12.5, 13.05], [1.09, 9.9, 13.76], [5.14, 14.3, 13.9], [3.71, 16.06, 14.64], [2.97, 11.07, 14.74], [4.75, 9.46, 15.24], [0.72, 13.78, 16.0], [2.51, 15.34, 16.52], [1.72, 11.75, 16.64], [0.3, 9.96, 17.33], [4.34, 14.22, 17.53], [1.65, 16.74, 18.23], [3.04, 12.44, 18.44], [4.41, 10.68, 19.15], [0.23, 15.12, 19.22], [2.99, 8.98, 19.96], [1.62, 13.38, 20.07], [0.3, 11.6, 20.87], [4.35, 15.92, 20.93], [1.67, 9.89, 21.72], [3.0, 14.19, 21.78], [4.38, 12.45, 22.58], [0.28, 16.8, 22.62], [3.02, 10.75, 23.46], [1.63, 15.06, 23.47], [0.28, 13.31, 24.31], [4.38, 9.05, 24.35], [3.0, 15.93, 25.17], [1.67, 11.62, 25.2], [4.34, 14.19, 25.99], [0.31, 9.9, 26.06], [1.65, 16.76, 26.91], [3.0, 12.52, 26.96], [0.26, 14.99, 27.7], [4.42, 10.83, 27.76], [3.1, 9.08, 28.53], [1.62, 13.34, 28.72], [-0.78, 3.34, 16.66]], "top_of_the_easiest_route_A": [[4.72, 3.43, 0.38], [2.91, 1.88, 0.91], [3.71, 5.47, 0.99], [5.14, 7.25, 1.69], [1.07, 3.03, 1.89], [4.37, 7.33, 29.38], [0.31, 2.94, 29.58], [1.74, 1.17, 30.28], [2.53, 6.18, 30.36], [0.73, 7.73, 30.89], [4.72, 12.04, 0.38], [2.91, 10.48, 0.91], [3.71, 14.08, 0.99], [5.14, 15.86, 1.69], [1.07, 11.63, 1.89], [4.37, 15.94, 29.38], [0.31, 11.55, 29.58], [1.74, 9.77, 30.28], [2.53, 14.79, 30.36], [0.73, 16.34, 30.89], [3.83, 0.43, 2.55], [2.35, 4.78, 2.74], [1.03, 6.52, 3.51], [5.19, 2.08, 3.57], [2.44, 8.22, 4.32], [3.79, 3.85, 4.36], [5.13, 5.6, 5.21], [1.1, 1.28, 5.28], [3.77, 7.32, 6.07], [2.44, 3.02, 6.1], [1.06, 4.76, 6.92], [5.16, 0.41, 6.96], [2.42, 6.46, 7.81], [3.81, 2.16, 7.81], [5.16, 3.9, 8.65], [1.06, 8.17, 8.69], [2.44, 1.29, 9.51], [3.77, 5.59, 9.55], [1.1, 3.03, 10.34], [5.13, 7.31, 10.4], [3.8, 0.46, 11.25], [2.45, 4.7, 11.31], [5.2, 2.22, 12.06], [1.04, 6.4, 12.1], [2.36, 8.13, 12.89], [3.84, 3.87, 13.08], [1.09, 1.28, 13.75], [5.16, 5.65, 13.94], [3.72, 7.45, 14.66], [2.92, 2.44, 14.73], [4.71, 0.87, 15.26], [0.72, 5.18, 16.02], [2.51, 6.75, 16.54], [1.74, 3.14, 16.62], [0.32, 1.37, 17.35], [4.3, 5.61, 17.6], [1.61, 8.18, 18.21], [3.07, 3.82, 18.4], [4.41, 2.08, 19.17], [0.25, 6.52, 19.22], [3.01, 0.39, 19.98], [1.64, 4.76, 20.03], [0.31, 3.0, 20.87], [4.34, 7.33, 20.95], [1.67, 1.29, 21.73], [3.0, 5.58, 21.77], [4.38, 3.86, 22.58], [0.29, 8.2, 22.62], [3.03, 2.15, 23.47], [1.63, 6.46, 23.47], [0.29, 4.71, 24.31], [4.38, 0.45, 24.35], [3.0, 7.33, 25.17], [1.67, 3.02, 25.2], [4.34, 5.59, 25.99], [0.32, 1.3, 26.06], [1.65, 8.15, 26.91], [3.01, 3.91, 26.96], [0.26, 6.39, 27.7], [4.42, 2.22, 27.76], [3.1, 0.47, 28.53], [1.62, 4.73, 28.72], [3.83, 9.04, 2.56], [2.35, 13.38, 2.74], [1.03, 15.13, 3.51], [5.19, 10.69, 3.57], [2.44, 16.83, 4.31], [3.79, 12.46, 4.36], [5.13, 14.21, 5.21], [1.1, 9.89, 5.28], [3.77, 15.94, 6.06], [2.44, 11.64, 6.11], [1.06, 13.36, 6.92], [5.16, 9.02, 6.96], [2.42, 15.08, 7.79], [3.82, 10.76, 7.81], [5.16, 12.51, 8.65], [1.06, 16.77, 8.69], [2.44, 9.89, 9.5], [3.78, 14.22, 9.52], [1.1, 11.63, 10.33], [5.14, 15.93, 10.4], [3.78, 9.06, 11.25], [2.44, 13.32, 11.25], [5.2, 10.79, 12.06], [1.03, 15.01, 12.11], [2.36, 16.75, 12.88], [3.86, 12.51, 12.99], [1.06, 9.86, 13.74], [5.15, 14.29, 13.93], [3.7, 16.05, 14.64], [2.9, 10.96, 14.74], [4.76, 9.48, 15.27], [0.66, 13.8, 16.13], [2.54, 15.34, 16.56], [1.73, 11.72, 16.66], [0.28, 9.95, 17.34], [4.38, 14.18, 17.54], [1.61, 16.79, 18.21], [3.1, 12.44, 18.4], [4.42, 10.69, 19.17], [0.26, 15.14, 19.24], [3.0, 9.0, 19.97], [1.66, 13.37, 20.02], [0.31, 11.61, 20.87], [4.34, 15.93, 20.94], [1.67, 9.89, 21.72], [3.0, 14.19, 21.77], [4.38, 12.46, 22.58], [0.29, 16.81, 22.63], [3.02, 10.76, 23.47], [1.63, 15.06, 23.47], [0.29, 13.32, 24.31], [4.38, 9.06, 24.35], [3.0, 15.94, 25.17], [1.67, 11.63, 25.21], [4.34, 14.19, 25.99], [0.32, 9.91, 26.06], [1.65, 16.76, 26.91], [3.01, 12.52, 26.96], [0.26, 15.0, 27.7], [4.42, 10.83, 27.76], [3.1, 9.08, 28.53], [1.62, 13.34, 28.72], [7.8, 4.65, 14.66]]}, "run_times": ["search for forms and paths on the learned potential PET-MAD (145 atoms): 3,431 s on 16 vCPUs (AMD EPYC 9755).", "r²SCAN relaxations of forms, paths and saddles in the DFT code, 47 runs (145 atoms): 11 to 74 s each on one H100.", "search for forms and paths on the learned potential PET-MAD, 9 runs (145 to 217 atoms): 1 to 2,367 s each on 8 vCPUs (AMD EPYC 9755).", "r²SCAN single point, with a search for lower electronic states, in the DFT code, 11 runs (144 to 145 atoms): 436 to 1,350 s each on 8 vCPUs (AMD EPYC 9755).", "HSE06 stresses of the perfect crystal, for its lattice, in the DFT code (2 atoms): 7 s on 16 vCPUs (AMD EPYC).", "HSE06 single point, with a search for lower electronic states, in the DFT code, 8 runs (144 to 217 atoms): 23 to 33 s each on one H100.", "r²SCAN electronic permittivity of the perfect crystal (2 atoms): 3 s on 16 vCPUs (AMD EPYC).", "DD-PBE0 stresses of the perfect crystal, for its lattice, in the DFT code (2 atoms): 12 s on 16 vCPUs (AMD EPYC).", "DD-PBE0 single point, with a search for lower electronic states, in the DFT code, 9 runs (144 to 217 atoms): 23 to 38 s each on one H100.", "PBEsol stresses of the perfect crystal, for its lattice, in the DFT code (2 atoms): 3 s on 16 vCPUs (AMD EPYC).", "PBEsol single point, with a search for lower electronic states, in the DFT code, 6 runs (144 to 145 atoms): 300 to 600 s each on 8 vCPUs (AMD EPYC 9755).", "r²SCAN band edges of the perfect crystal (2 atoms): 3 s on 16 vCPUs (AMD EPYC).", "HSE06 band edges of the perfect crystal (2 atoms): 5 s on 16 vCPUs (AMD EPYC).", "DD-PBE0 band edges of the perfect crystal (2 atoms): 5 s on 16 vCPUs (AMD EPYC).", "PBEsol band edges of the perfect crystal (2 atoms): 4 s on 16 vCPUs (AMD EPYC).", "r²SCAN relaxations of forms, paths and saddles in the DFT code, 13 runs (217 atoms): 212 to 2,163 s each on 8 vCPUs (AMD EPYC 9755).", "r²SCAN single point, with a search for lower electronic states, in the DFT code, 2 runs (217 atoms): 19 s each on one H100.", "PBEsol single point, with a search for lower electronic states, in the DFT code, 3 runs (216 to 217 atoms): 13 to 20 s each on one H100.", "r²SCAN single point, with a search for lower electronic states, in the DFT code (216 atoms): 18 s on one H200.", "HSE06 single point, with a search for lower electronic states, in the DFT code (216 atoms): 28 s on one H200."]}